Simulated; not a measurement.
{"material": "amorphous SiO₂/largely crystalline HfO₂ with an oxide layer of 50% Dy and 50% Pr", "family": "dipole layers between amorphous silica and largely crystalline hafnia", "design": {"dopant": "Pr", "codopant": "Dy", "share": 50}, "added_cations_1e14_per_cm2": {"Dy": 3.63, "Pr": 3.63}, "method": "Learned potentials made this structure. NEP89 quenched the two films, and PET-MAD relaxed them, and then, with every mass set to 25 u, melted the middle of the stack at 5000 K, held it at 3200 K for 4.5 ps, cooled it to 1400 K in 9 ps and then to 100 K, and relaxed it. r²SCAN in our DFT code at 500 eV (PAW, Γ point, dipole correction) then relaxed it for up to 12 steps, towards 0.12 eV/Å. Atoms tagged 0 stayed where the potentials put them, and those tagged 2 moved as one body. The undoped stacks' and crystalline oxides' values were calculated beforehand in our DFT code, with the same PAW files. A threshold shift is the vacuum step of a blank, which is the same stack with a layer of HfO₂, less this stack's. The learned potential is poor for open 4f shells, so it melted Y in place of Dy, and only the DFT relaxation tells the two apart. There Dy is trivalent, with its 4f electrons held in the core, so their levels are left out of the gap. The learned potential is poor for open 4f shells, so it melted La in place of Pr, and only the DFT relaxation tells the two apart. There Pr is trivalent, with its 4f electrons held in the core, so their levels are left out of the gap.", "check_against_measurements": "This method missed its check: for six elements, differences between mean shifts were 0.32 V off, where 0.25 was allowed and predicting no change gives 0.44. That supports a large change's direction, and not its size. The other quantities are unchecked. Measured with Dy alone, in other stacks: about −0.25 V from a 1 nm cap, of which an unknown share reached the interface (Van Elshocht et al., Journal of Vacuum Science and Technology B 27, 209, 2009). No measured shift was compared for Pr.", "limits": "There is no silicon channel, gate metal or fixed charge, and the layer was put at the interface by hand. The potentials have no explicit long-range electrostatics. PET-MAD's energies favour large dipoles more than r²SCAN's do, so it probably exaggerates differences between layers. The slab's free faces can set its gap. The melt's height is fixed by an assumed volume for each oxide, which the added thickness mostly repeats.", "note": "This is one small glass. Its step scatters from glass to glass by 0.6 to 1.2 V, depending on the layer, so only the mean of many is a prediction. A state's shares are as our DFT code divides it among the atoms, and another division would give other shares.", "caution": "Some of these results are doubtful; see the notes after them.", "zero_of_the_shifts": "The blank only adds HfO₂ to HfO₂, which should shift nothing, yet its vacuum step lies 0.26 ± 0.05 V from that of the stack with no layer, for an unknown cause. So the zero of these shifts is unsure by about that much, and those from the blank were mostly more negative than the measured ones.", "threshold_shift_of_all_cells_V": {"mean": -0.549, "standard_error": 0.068, "cells": 128, "mean_from_the_stack_with_no_layer": -0.284}, "r2SCAN": {"vacuum_step_hafnia_less_silica_eV": -1.217, "slab_gap_eV": 4.359, "highest_filled_state_shares": {"Si": 0.0, "O": 0.96, "Hf": 0.04, "Pr": 0.0, "Dy": 0.0}, "lowest_empty_state_shares": {"Si": 0.0, "O": 0.42, "Hf": 0.57, "Pr": 0.01, "Dy": 0.0}, "threshold_shift_V": -0.156, "largest_force_left_eV_per_angstrom": 0.048, "dopants": {"Dy": {"effective_coordination_number": 5.34, "oxygen_bond_angstrom": 2.276, "share_of_its_oxygens_on_Si": 0.57, "share_of_its_oxygens_on_Hf": 0.52}, "Pr": {"effective_coordination_number": 6.54, "oxygen_bond_angstrom": 2.475, "share_of_its_oxygens_on_Si": 0.31, "share_of_its_oxygens_on_Hf": 0.77}}, "Si_O_Si_bridges": 42, "oxygens_on_one_Si": 13, "O_O_bonds": 0}, "structure_from_the_learned_potentials": {"cell_angstrom": [10.5, 10.5, 29.0], "elements": "Si Si Si O Si O Si O O O O Si Si Si Si O O Si O Si Si O O Si O Si O O Si O O Si O Si O Si Si O Si Si Si O O O O O O O O Si O O O O Si O O O O O O O O O O O O O O O O O O Hf Hf O O O O O O O O O Hf O O O O O O O O Hf O O O Hf O Hf O O Hf O Hf Hf Hf O O O Hf O O Hf Hf O O Hf O O Hf Hf O O O Hf Hf O O Hf Hf O Hf O O O O Hf Hf O O Hf O O O O O Pr Dy O Dy O O O Pr O Dy Pr Dy O O Pr O O", "tags": "10111100011101110101110110100110100001000111000001010100100100000101011121111211211122212221211122121122112222222211222211212111121121211212122111111111111111111111", "positions_angstrom": [[3.071, 7.218, 11.059], [4.583, 10.281, 6.045], [5.885, 6.954, 11.238], [8.796, 0.222, 12.309], [1.749, 0.52, 12.957], [8.3, 4.11, 10.004], [7.96, 3.932, 8.43], [3.571, 0.845, 5.287], [2.392, 4.998, 7.549], [3.701, 9.607, 15.304], [6.045, 6.78, 9.651], [8.8, 7.1, 11.853], [2.43, 1.911, 5.804], [4.234, 0.336, 14.353], [5.907, 4.412, 13.184], [2.959, 0.472, 9.697], [4.439, 0.126, 7.648], [10.459, 2.898, 13.732], [9.932, 1.533, 7.303], [8.416, 3.892, 11.671], [7.986, 0.83, 11.082], [2.899, 6.521, 14.77], [4.771, 2.489, 8.825], [1.754, 9.978, 10.258], [5.635, 5.601, 12.077], [3.667, 1.329, 8.449], [3.189, 6.485, 9.621], [2.744, 3.464, 5.375], [8.448, 7.494, 6.601], [2.22, 8.619, 11.066], [5.804, 10.371, 14.322], [3.612, 7.319, 6.332], [2.335, 6.286, 12.15], [7.721, 10.218, 5.863], [0.664, 5.128, 5.683], [2.115, 6.365, 8.38], [6.062, 6.389, 8.07], [7.456, 2.378, 11.358], [2.249, 4.91, 5.924], [8.604, 1.15, 8.157], [9.87, 1.815, 5.699], [5.447, 4.748, 14.714], [0.677, 9.353, 9.205], [9.479, 7.859, 10.583], [9.361, 3.34, 5.362], [0.924, 1.578, 5.234], [7.606, 2.42, 7.972], [9.434, 7.773, 7.879], [8.337, 8.736, 5.561], [10.309, 7.938, 9.198], [4.711, 6.505, 7.21], [4.86, 3.28, 12.592], [7.852, 10.403, 7.476], [6.512, 0.138, 10.958], [9.651, 4.77, 6.105], [9.295, 4.494, 7.678], [0.727, 6.598, 9.147], [6.132, 10.405, 5.518], [3.072, 6.178, 5.276], [7.217, 7.671, 11.892], [4.128, 8.732, 5.746], [7.008, 7.414, 7.295], [8.808, 6.131, 5.771], [6.715, 4.896, 8.06], [2.352, 7.602, 7.341], [1.156, 0.376, 11.455], [8.712, 0.802, 5.12], [4.536, 7.795, 11.5], [2.51, 1.845, 7.431], [8.885, 0.83, 9.709], [9.379, 7.768, 13.23], [7.336, 4.604, 18.895], [8.568, 1.719, 23.807], [3.662, 5.9, 16.482], [0.163, 0.021, 19.383], [9.7, 2.089, 14.892], [1.838, 9.3, 19.162], [8.537, 3.47, 21.852], [9.546, 7.432, 17.863], [7.04, 7.614, 19.309], [0.883, 8.705, 23.88], [8.878, 9.785, 15.534], [4.915, 5.263, 20.218], [0.392, 7.49, 15.544], [4.692, 5.207, 22.337], [8.571, 8.711, 23.816], [8.535, 10.458, 21.86], [2.122, 6.369, 17.531], [5.812, 3.461, 22.04], [3.322, 1.712, 23.819], [8.54, 6.969, 21.851], [8.817, 2.87, 17.393], [0.567, 6.964, 22.051], [1.938, 3.197, 20.002], [0.635, 0.413, 17.329], [9.659, 5.248, 20.197], [3.323, 8.702, 23.807], [7.281, 6.96, 23.433], [1.874, 1.282, 19.937], [9.948, 5.215, 22.338], [3.441, 0.488, 12.91], [5.651, 2.821, 17.477], [7.276, 3.465, 23.433], [3.288, 6.941, 21.859], [8.95, 7.656, 15.998], [3.435, 10.442, 19.668], [9.948, 8.71, 22.35], [3.282, 10.464, 21.862], [3.283, 3.452, 21.853], [3.321, 5.198, 23.813], [9.948, 1.713, 22.345], [0.881, 1.713, 23.875], [0.878, 5.213, 23.871], [7.279, 10.462, 23.441], [5.548, 9.085, 16.199], [0.599, 4.293, 14.317], [0.56, 3.463, 22.054], [2.032, 10.459, 23.45], [6.132, 8.708, 23.864], [0.561, 10.46, 22.067], [5.647, 3.428, 19.454], [5.22, 6.974, 19.169], [6.127, 5.212, 23.862], [5.38, 5.636, 17.568], [8.568, 5.219, 23.804], [8.91, 3.369, 19.414], [3.816, 2.35, 17.0], [0.572, 3.706, 18.732], [4.761, 1.541, 20.213], [2.031, 6.955, 23.444], [8.904, 7.047, 19.687], [2.881, 4.028, 16.152], [4.691, 1.712, 22.343], [6.278, 10.158, 17.547], [6.129, 1.718, 23.866], [9.932, 1.747, 20.272], [4.68, 8.819, 20.11], [4.699, 8.706, 22.34], [9.391, 0.954, 16.572], [5.807, 10.462, 22.056], [9.788, 8.783, 20.237], [2.032, 3.459, 23.442], [5.813, 6.957, 22.042], [8.704, 5.661, 16.0], [3.513, 0.536, 17.758], [7.242, 2.23, 19.814], [4.352, 7.895, 17.37], [1.958, 8.874, 16.848], [7.724, 9.476, 13.573], [3.472, 3.411, 18.818], [5.298, 1.898, 10.916], [4.019, 1.747, 15.099], [9.756, 3.141, 12.294], [1.388, 2.059, 13.408], [2.88, 4.332, 13.66], [7.458, 4.064, 13.076], [7.044, 4.419, 16.605], [7.008, 10.436, 19.692], [1.172, 7.687, 13.553], [1.304, 9.822, 13.915], [8.894, 0.137, 18.395], [0.408, 4.97, 16.684], [8.951, 5.535, 11.819], [6.966, 7.96, 15.394]]}, "structure_after_r2SCAN": {"cell_angstrom": [10.5, 10.5, 29.0], "elements": "Si Si Si O Si O Si O O O O Si Si Si Si O O Si O Si Si O O Si O Si O O Si O O Si O Si O Si Si O Si Si Si O O O O O O O O Si O O O O Si O O O O O O O O O O O O O O O O O O Hf Hf O O O O O O O O O Hf O O O O O O O O Hf O O O Hf O Hf O O Hf O Hf Hf Hf O O O Hf O O Hf Hf O O Hf O O Hf Hf O O O Hf Hf O O Hf Hf O Hf O O O O Hf Hf O O Hf O O O O O Pr Dy O Dy O O O Pr O Dy Pr Dy O O Pr O O", "tags": "10111100011101110101110110100110100001000111000001010100100100000101011121111211211122212221211122121122112222222211222211212111121121211212122111111111111111111111", "positions_angstrom": [[3.034, 7.291, 11.015], [4.583, 10.281, 6.045], [5.835, 7.069, 11.165], [8.866, 0.492, 12.354], [1.639, 0.74, 12.775], [8.318, 4.221, 9.966], [7.96, 3.932, 8.43], [3.571, 0.845, 5.287], [2.392, 4.998, 7.549], [3.559, 10.029, 15.087], [6.011, 6.874, 9.599], [8.694, 7.248, 11.83], [2.43, 1.911, 5.804], [4.084, 0.764, 14.162], [5.813, 4.493, 13.032], [2.98, 0.46, 9.681], [4.439, 0.126, 7.648], [10.4, 3.138, 13.564], [9.932, 1.533, 7.303], [8.316, 4.023, 11.61], [8.032, 0.993, 11.105], [2.794, 6.912, 14.562], [4.771, 2.489, 8.825], [1.714, 10.028, 10.191], [5.64, 5.691, 11.94], [3.667, 1.329, 8.449], [3.201, 6.541, 9.594], [2.744, 3.464, 5.375], [8.448, 7.494, 6.601], [2.159, 8.692, 11.052], [5.656, 10.85, 14.117], [3.612, 7.319, 6.332], [2.27, 6.354, 12.061], [7.721, 10.218, 5.863], [0.664, 5.128, 5.683], [2.115, 6.365, 8.38], [6.062, 6.389, 8.07], [7.354, 2.491, 11.222], [2.249, 4.91, 5.924], [8.604, 1.15, 8.157], [9.87, 1.815, 5.699], [5.271, 4.89, 14.506], [0.682, 9.365, 9.123], [9.519, 7.932, 10.595], [9.361, 3.34, 5.362], [0.924, 1.578, 5.234], [7.606, 2.42, 7.972], [9.434, 7.773, 7.879], [8.337, 8.736, 5.561], [10.317, 7.952, 9.185], [4.711, 6.505, 7.21], [4.76, 3.398, 12.405], [7.852, 10.403, 7.476], [6.598, 0.165, 11.18], [9.651, 4.77, 6.105], [9.295, 4.494, 7.678], [0.729, 6.606, 9.154], [6.132, 10.405, 5.518], [3.072, 6.178, 5.276], [7.138, 7.853, 11.771], [4.128, 8.732, 5.746], [7.008, 7.414, 7.295], [8.808, 6.131, 5.771], [6.715, 4.896, 8.06], [2.352, 7.602, 7.341], [1.053, 0.499, 11.284], [8.712, 0.802, 5.12], [4.485, 7.896, 11.457], [2.51, 1.845, 7.431], [8.869, 0.853, 9.709], [9.214, 7.957, 13.201], [7.097, 5.023, 18.609], [8.288, 2.137, 23.473], [3.428, 6.32, 16.313], [-0.085, 0.407, 19.095], [9.628, 2.394, 14.739], [1.593, 9.688, 18.878], [8.258, 3.888, 21.518], [9.218, 7.741, 17.486], [6.805, 8.076, 19.031], [0.604, 9.123, 23.546], [8.605, 10.105, 15.267], [4.666, 5.676, 19.908], [0.263, 7.793, 15.331], [4.413, 5.625, 22.003], [8.292, 9.13, 23.482], [8.255, 10.876, 21.526], [1.881, 6.809, 17.316], [5.532, 3.879, 21.706], [3.042, 2.13, 23.485], [8.261, 7.387, 21.517], [8.455, 3.234, 17.068], [0.288, 7.382, 21.717], [1.573, 3.602, 19.687], [0.329, 0.71, 17.04], [9.444, 5.643, 19.866], [3.044, 9.12, 23.473], [7.002, 7.378, 23.099], [1.626, 1.688, 19.624], [9.668, 5.634, 22.004], [3.342, 0.783, 12.675], [5.386, 3.224, 17.224], [6.997, 3.883, 23.099], [3.009, 7.359, 21.525], [8.757, 7.967, 15.566], [3.162, 10.844, 19.351], [9.668, 9.128, 22.016], [3.003, 10.882, 21.528], [3.004, 3.87, 21.519], [3.042, 5.616, 23.479], [9.669, 2.131, 22.011], [0.602, 2.131, 23.541], [0.599, 5.631, 23.537], [7.0, 10.88, 23.107], [5.366, 9.445, 15.941], [0.523, 4.557, 14.084], [0.28, 3.881, 21.72], [1.753, 10.877, 23.116], [5.853, 9.126, 23.53], [0.282, 10.878, 21.733], [5.404, 3.839, 19.184], [5.005, 7.403, 18.907], [5.847, 5.63, 23.528], [5.198, 6.079, 17.288], [8.289, 5.638, 23.47], [8.648, 3.759, 19.053], [3.56, 2.758, 16.79], [0.296, 4.066, 18.31], [4.531, 1.92, 19.876], [1.752, 7.373, 23.11], [8.669, 7.441, 19.335], [2.656, 4.44, 15.952], [4.412, 2.13, 22.009], [6.076, 10.603, 17.214], [5.85, 2.136, 23.532], [9.739, 2.209, 19.951], [4.46, 9.264, 19.804], [4.42, 9.124, 22.006], [9.066, 1.251, 16.313], [5.528, 10.88, 21.722], [9.554, 9.156, 19.909], [1.752, 3.877, 23.108], [5.534, 7.375, 21.708], [8.5, 5.981, 15.614], [3.224, 0.92, 17.441], [6.994, 2.644, 19.529], [4.122, 8.323, 17.134], [1.761, 9.294, 16.553], [7.413, 9.753, 13.271], [3.182, 3.803, 18.577], [5.198, 1.853, 10.944], [3.75, 2.191, 14.839], [9.681, 3.298, 12.132], [1.303, 2.284, 13.207], [2.838, 4.498, 13.568], [7.352, 4.085, 13.021], [6.836, 4.78, 16.326], [6.691, 10.854, 19.411], [1.099, 7.892, 13.364], [1.245, 10.044, 13.756], [8.626, 0.567, 18.189], [0.197, 5.386, 16.353], [8.747, 5.684, 11.818], [6.722, 8.3, 15.044]]}, "notes_on_the_results": {"known_limit": "Where our DFT code holds a lanthanide's 4f shell in the core, it uses pslibrary's PAW files with an added f projector. That projector was set by agreement with VASP, so a repeat in VASP isn't wholly independent. "}, "run_times": ["melt and quench of 2 cells with the learned potential PET-MAD, 64 runs (164 atoms): 3,172 to 6,674 s each on 4 vCPUs (AMD EPYC, Intel Xeon).", "r²SCAN relaxation in our DFT code, 128 runs (164 atoms): 151 to 1,107 s each on 16 vCPUs (AMD EPYC, Intel Xeon).", "HSE06 single point in our DFT code, 4 runs (164 atoms): 592 to 872 s each on 16 vCPUs (AMD EPYC, Intel Xeon)."]}